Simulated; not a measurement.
{"property": "binding energies and charge levels of a defect pair", "host": "zinc-blende ZnSe", "formula": "ZnSe", "space_group": "F-43m", "defect": "Cl on a site of Se next to In on a site of Zn", "symbol": "Cl_Se–In_Zn", "method": "The defects' values and the gaps are calculated by DFT, and not measured. The main ones are the hybrid HSE06's, with r²SCAN's beside them where those were obtained. The program is the DFT code, a plane-wave PAW code, at 420 eV, with one mean-value k-point in each supercell. In every functional the cell is held at r²SCAN's lattice, and the host's sites and the distances between them are r²SCAN's. At each charge r²SCAN relaxed many starts in the small cell (sites, bonds made or broken, spins and random moves), and the best of those in the main cell. HSE06 then relaxed the best few at the charges that might be stable, with further starts where a carrier might settle on one atom. Charged cells have Kumagai and Oba's correction (Phys. Rev. B 89, 195205), by our own code, with the static permittivity. Band edges are the perfect crystal's in the same functional, a hybrid's from a coarse mesh plus r²SCAN's change to a fine one, and they aren't shifted to the measured gap. As a check of the size, r²SCAN's lowest structures were relaxed again in the large cell. There is no spin–orbit coupling, dispersion term or vibrational energy. Each run's spin is collinear and fixed. Open shells with no net spin were tried only on dangling bonds in a covalent crystal, or where some moments had turned over by themselves. Holes on separate anions were mostly tried only with parallel spins, so their net spin is undecided.", "known_error": "Against 60 measured levels of pairs, most of them in Si and none a deep one in an oxide, this method's HSE06 missed by 0.09 eV on average and by at most 0.42, so close levels or spins may be in the wrong order, and 14 of the 60 came out metastable or at or beyond a band's edge. Against 18 measured binding energies HSE06 missed by 0.21 eV on average and by at most 0.74, nearly always binding too strongly. Other functionals' values weren't checked against measurements. Levels in wide-gap oxides and nitrides are probably less sure, since they move with the share of exact exchange. The large cell moved about 95% of r²SCAN's levels and bindings by 0.09 eV or less, though it tends to move a layered host's further. Searching 61 defects again, with three times the random moves, found a lower state in HSE06 for 5 of them, by 0.2 to 0.5 eV, and at 7 of 183 stable charges.", "definitions": "The two parts are nearest neighbours of their kinds of site, and an interstitial lies beside its partner or on an atom beside it. A binding energy is the separate parts' energy less the pair's, so it's positive where they attract. At a fixed charge the parts share it in the cheapest way that their counted states allow, which may leave a hole (h⁺) or an electron (e⁻) to the crystal. At a given Fermi level each has its own stable charge, and electrons come and go at that level. A neutral defect is the lowest of its neutral state and its charged ones with their carriers given to the crystal, at the band's edge or self-trapped. Each charge has the lowest sites, shape and spin that were found for it, so a level may join states on unlike sites. Levels are thermodynamic. Stable charges, structures and unlabelled values are HSE06's. A level at or just beyond an edge is of a localised state, and may lie inside the real gap, above all where HSE06's is too narrow. Another functional's values are for the same charges, from its own valence band, and may lie outside its own gap. They're left out where no such state was obtained in it, or its lowest isn't counted. A state isn't counted if a carrier has over 30% of its weight spread on the far half of the atoms, so shallow, hydrogen-like levels are missing, and such a donor or acceptor shows as charged across the gap. Nor is one in which the host breaks down at an extreme charge, by joining its anions with more holes than the parts bring or by further atoms leaving their sites, though most that have a milder charge's shape do count, as do most pairs with v_O at +2. Such states weren't searched in full. A state's energy is its cell's less the perfect cell's, with its electrons exchanged at the valence band's top and no reservoir for its atoms. Its nearest atoms are in Å from its middle. An atom's moment is the spin in its share of the cell, which can be a neighbour's dangling bond's. A small v is a vacancy.", "notes_with_values_in_HSE06_unless_they_name_another_method": [], "band_gap_eV": {"HSE06": 2.42, "r2SCAN": 1.87}, "binding_energies": {"at_fixed_charge": [{"reaction": "Cl_Se(+1) + In_Zn(+1) → Cl_Se–In_Zn(+2)", "binding_eV": {"HSE06": -0.58, "r2SCAN": -0.55, "r2SCAN_in_the_large_cell": -0.55}}, {"reaction": "Cl_Se(+1) + In_Zn(+1) + 2 e⁻ → Cl_Se–In_Zn(0)", "binding_eV": {"HSE06": 1.01}}], "by_fermi_level_in_HSE06": [{"fermi_level": "the valence band's top", "reaction": "Cl_Se(+1) + In_Zn(+1) → Cl_Se–In_Zn(+2)", "binding_eV": {"HSE06": -0.58}}, {"fermi_level": "mid-gap", "reaction": "Cl_Se(+1) + In_Zn(+1) → Cl_Se–In_Zn(+2)", "binding_eV": {"HSE06": -0.58}}, {"fermi_level": "the conduction band's bottom", "reaction": "Cl_Se(+1) + In_Zn(+1) + 2 e⁻ → Cl_Se–In_Zn(0)", "binding_eV": {"HSE06": 1.01}}], "between_neutral_defects_in_HSE06": {"binding_eV": {"HSE06": 1.01}, "with_their_carriers_in_the_crystal": ["Cl_Se(+1)", "In_Zn(+1)"]}, "further_apart_in_r2SCAN": {"charge": 2, "about": "Some pairings beyond nearest neighbours, on the nearest pair's kinds of site, each relaxed once at its spin, with no search. A negative energy means that it's bound more strongly.", "pairings": [{"sites_apart_Å": 4.7, "energy_above_the_nearest_pair_eV": {"r2SCAN": -0.23}}]}}, "stable_charges_in_HSE06": [2, 0], "charge_transition_levels": [{"transition": "(+2/0)", "above_valence_band_eV": {"HSE06": 1.62, "r2SCAN": 1.22, "r2SCAN_in_the_large_cell": 1.22}, "below_conduction_band_in_HSE06_eV": 0.8}], "levels_of_metastable_charges_between": [{"transition": "(+2/+1)", "above_valence_band_eV": {"HSE06": 1.64, "r2SCAN": 1.21, "r2SCAN_in_the_large_cell": 1.21}, "below_conduction_band_in_HSE06_eV": 0.78}, {"transition": "(+1/0)", "above_valence_band_eV": {"HSE06": 1.6, "r2SCAN": 1.22, "r2SCAN_in_the_large_cell": 1.22}, "below_conduction_band_in_HSE06_eV": 0.81}], "parts_alone": {"Cl_Se": {"stable_charges_in_HSE06": [1], "charge_transition_levels": []}, "In_Zn": {"stable_charges_in_HSE06": [1], "charge_transition_levels": []}}, "states": [{"method": "HSE06", "charge": 2, "stable_for_fermi_levels_eV": [0.0, 1.62], "net_spin_μB": 0, "structure": "One Cl lies on a 4-fold site of Se, with 1 In at 2.59 Å and 3 Zn at 2.73 to 2.76 Å. One In lies on a 4-fold site of Zn, with 3 Se at 2.55 Å and 1 Cl at 2.59 Å. Those two atoms are 2.59 Å apart.", "energy_eV": {"HSE06": 2106.335}, "of_which_Kumagai_Oba_correction_eV": 0.509, "nearest_atoms": ["Cl 0.75 0.75 0.74", "In -0.75 -0.75 -0.74", "Se -2.15 0.85 -2.15", "Se -2.15 -2.15 0.85", "Se 0.84 -2.15 -2.15", "Zn 2.33 2.33 -0.82", "Zn 2.34 -0.83 2.35", "Zn -0.84 2.34 2.35"]}, {"method": "HSE06", "charge": 1, "stable_for_fermi_levels_eV": null, "net_spin_μB": 1, "structure": "One Cl lies 0.62 Å from a 4-fold site of Se, with 3 Zn at 2.52 to 2.53 Å and 1 In at 2.97 Å. One In lies on a 4-fold site of Zn, with 3 Se at 2.66 Å and 1 Cl at 2.97 Å. Those two atoms are 2.97 Å apart. Its largest moments, in μB, are 0.43 on In, 0.11 on Se, 0.11 on Se, 0.11 on Se and 0.10 on Cl.", "energy_eV": {"HSE06": 2107.972}, "of_which_Kumagai_Oba_correction_eV": 0.132}, {"method": "HSE06", "charge": 0, "stable_for_fermi_levels_eV": [1.62, 2.42], "net_spin_μB": 0, "structure": "One Cl lies between the sites, with 3 Zn at 2.37 to 3.02 Å and 1 In at 2.95 Å. One In lies 0.96 Å from a 4-fold site of Zn, with 3 Se at 2.70 to 3.06 Å, 1 Zn at 2.76 Å and 1 Cl at 2.95 Å. A 4-fold site of Se is empty, 1.03 Å from the Cl and 1.97 Å from the In. Those two atoms are 2.95 Å apart.", "energy_eV": {"HSE06": 2109.574}, "of_which_Kumagai_Oba_correction_eV": 0, "nearest_atoms": ["Cl 0.35 1.22 0.35", "In -0.55 -1.44 -0.55", "Zn 1.40 -1.41 1.40", "Zn 1.80 1.96 -1.37", "Zn -1.37 1.97 1.80", "Se 0.28 -2.75 -2.76", "Se -2.76 -2.75 0.28", "Se -2.42 0.10 -2.42", "Se 0.22 3.18 3.15", "Se 3.15 3.18 0.22"], "next_state_found": {"method": "HSE06", "higher_by_eV": {"HSE06": 0.06}, "net_spin_μB": 0, "structure": "One Cl lies between the sites, with 3 Zn at 2.47 to 2.48 Å and 1 In at 3.06 Å. One In lies 0.52 Å from a 4-fold site of Zn, with 3 Se at 2.81 to 2.82 Å and 1 Cl at 3.06 Å. A 4-fold site of Se is empty, 1.12 Å from the Cl and 1.93 Å from the In. Those two atoms are 3.06 Å apart."}}], "search": {"charges_tried": [-2, -1, 0, 1, 2, 3, 4], "r2SCAN_relaxations_in_the_small_cell": 296, "r2SCAN_relaxations_in_the_main_cell": 32, "HSE06_relaxations": 9}, "host_crystal": {"lattice": "relaxed in r²SCAN", "primitive_cell_Å": ["2.8330 -2.8330 0.0000", "-2.8330 0.0000 -2.8330", "2.8330 2.8330 0.0000"], "atoms_Å": ["Zn 0.0000 0.0000 0.0000", "Se 1.4165 -1.4165 -1.4165"], "static_permittivity_in_r2SCAN_xx_yy_zz": [9.5, 9.5, 9.5], "supercells": {"small": {"atoms": 64, "nearest_image_Å": 11.3}, "main": {"atoms": 216, "nearest_image_Å": 17.0, "matrix": [[-3, 0, 3], [-3, 0, -3], [-3, -6, -3]], "k_point": [0.23, -0.23, -0.25]}, "large": {"atoms": 440, "nearest_image_Å": 23.7}}}, "run_times": ["search of many r²SCAN relaxations, four at a time, in the small cell, 11 runs (64 atoms): 980 to 2,288 s each on 16 vCPUs (AMD EPYC).", "r²SCAN relaxation, in the main cell: 73 s on 32 vCPUs (AMD EPYC).", "r²SCAN relaxation, in the main cell, 33 runs: 6 to 27 s each on one H100.", "HSE06 band edges, in the primitive cell (2 atoms): 11 s on 32 vCPUs (AMD EPYC).", "r²SCAN band edges, in the primitive cell, 2 runs (2 atoms): 5 to 31 s each on 32 vCPUs (AMD EPYC).", "HSE06 relaxation, in the main cell, 10 runs: 16 to 59 s each on one H100.", "r²SCAN relaxation, in the large cell, 4 runs: 13 to 31 s each on one H100."]}